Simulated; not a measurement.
{"formula": "C9H13ClO4", "space_group": "P2_1", "property": "band gap", "method": {"name": "HSE06, without phonons or spin–orbit coupling, but for the values that name the coupling", "program": "dft", "known_error": "In our tests on crystals of molecules or rare-gas atoms, HSE06's gap was 2 to 4.6 eV narrower than our G₀W₀'s and 3.8 narrower than one measured band gap, though 0.3 above one edge of absorption."}, "notes": ["Coordinates of k are in the reciprocal axes of the conventional cell."], "structure": {"cell": {"a": 9.318, "b": 4.566, "c": 11.52, "beta": 93.87}, "sites": [["C", "2a", 0.0732, 0, 0.2375], ["C", "2a", 0.0792, 0.3804, 0.7921], ["C", "2a", 0.124, 0.932, 0.3638], ["C", "2a", 0.197, 0.5798, 0.7635], ["C", "2a", 0.2095, 0.5141, 0.9576], ["C", "2a", 0.2725, 0.0659, 0.3908], ["C", "2a", 0.2715, 0.6665, 0.8608], ["C", "2a", 0.384, 0.9595, 0.3111], ["C", "2a", 0.3936, 0.8731, 0.8797], ["H", "2a", -0.001, 0.8753, 0.4918], ["H", "2a", 0.0875, 0.161, 0.7551], ["H", "2a", 0.1382, 0.3521, 0.154], ["H", "2a", 0.1317, 0.6935, 0.3721], ["H", "2a", 0.1432, 0.8825, 0.1808], ["H", "2a", 0.2123, 0.6454, 0.6752], ["H", "2a", 0.2644, 0.3039, 0.39], ["H", "2a", 0.3606, 0.048, 0.2238], ["H", "2a", 0.3708, 1.0316, 0.9471], ["H", "2a", 0.3837, 0.7207, 0.3054], ["H", "2a", 0.4142, 0.9912, 0.8003], ["H", "2a", 0.4911, 0.0307, 0.3428], ["H", "2a", 0.4923, 0.7606, 0.9106], ["O", "2a", 0.0226, 0.0388, 0.4409], ["O", "2a", 0.0775, 0.3042, 0.2177], ["O", "2a", 0.098, 0.3476, 0.9175], ["O", "2a", 0.2495, 0.5191, 0.061], ["Cl", "2a", 0.332, 0.9809, 0.5406]], "relaxed_in": "r²SCAN+rVV10", "starting_structure": "a measured one from the Crystallography Open Database"}, "values": {"band_gap_eV": 5.18, "gap_type": "indirect", "valence_top_at": "zone-boundary point k = (0, 0.5, 0.5)", "conduction_bottom_at": "zone-boundary point k = (0.5, 0, −0.5)", "least_direct_gap_eV": 5.31, "least_direct_gap_at": "zone-boundary point k = (0.5, 0, −0.5)", "band_gap_with_spin_orbit_eV": 5.18}, "ground_state": {"method": "r²SCAN+rVV10", "program": "dft", "energy_above_hull_meV_per_atom": 193, "band_gap_eV": 4.07, "magnetic_order": "none"}, "notes_on_the_results": {"notes": ["Spin–orbit coupling doesn't change the gap in r²SCAN on this structure, and so is taken not to change HSE06's.", "The remaining notes are on the crystal's structure and ground state.", "Its volume ends 8% smaller than in the measured structure from which it began. The calculation leaves out thermal and zero-point expansion."]}, "run_times": {"this_property": ["HSE06 single point with band energies (54 atoms, 12 k-points, bands at 6 k-points): 39 s on 16 vCPUs (AMD EPYC).", "r²SCAN single point, 2 runs (54 atoms): 11 s (24 k-points) and 19 s (84 k-points) on 16 vCPUs (AMD EPYC).", "r²SCAN single point with band energies, 2 runs (54 atoms, 24 k-points): 24 s (bands at 51 k-points) and 28 s (bands at 74 k-points) on 16 vCPUs (AMD EPYC).", "r²SCAN+SOC single point with band energies (54 atoms, 24 k-points, with a search for the band edges over many further k-points): 2.5 min on 16 vCPUs (AMD EPYC).", "Together these used 71 vCPU-minutes.", "Of these, the runs added for a study of the band edges with spin–orbit coupling (methods run: r²SCAN, r²SCAN+SOC) used 61 vCPU-minutes.", "A calculation may also rest on runs that weren't added for it."]}}